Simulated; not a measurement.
{"formula": "Ba2CaCu2ZnO6", "space_group": "P4/mmm", "property": "band gap and magnetic moments under pressure", "method": {"name": "r²SCAN, from cells of slightly less and more volume with the shape and atoms relaxed, at 0 K", "program": "dft", "known_error": "In our tests of r²SCAN on nine mostly stiff crystals without moments, the gap's dE/d ln V was on average 1.0 eV from the measured one and its dE/dP 7 meV per GPa, though a soft crystal's error per GPa can be many times that, and those tests say nothing of a magnet's slopes."}, "notes": ["The remaining notes are on the crystal's structure and ground state.", "r²SCAN can choose the wrong magnetic order, or give one to a crystal that really has none."], "caution": "Some of these results are doubtful; see the notes after them.", "values": {"gap_slope_with_pressure_meV_per_GPa": 3.2, "gap_slope_with_log_volume_eV": -0.27, "least_direct_gap_slope_with_log_volume_eV": -1.59, "log_moment_slope_with_log_volume": 0.17, "hydrostatic_bulk_modulus_GPa": 85.0}, "structure": {"cell": {"a": 3.861, "c": 12.456}, "sites": [["Ba", "2g", 0, 0, 0.2785], ["Ca", "1a", 0, 0, 0], ["Cu", "2h", 0.5, 0.5, 0.1201], ["Zn", "1d", 0.5, 0.5, 0.5], ["O", "2h", 0.5, 0.5, 0.3599], ["O", "4i", 0, 0.5, 0.1251]], "relaxed_in": "r²SCAN", "starting_structure": "a calculated one from the Alexandria database"}, "ground_state": {"method": "r²SCAN", "program": "dft", "energy_above_hull_meV_per_atom": 59, "band_gap_eV": 0.3, "magnetic_order": "antiferromagnetic"}, "notes_on_the_results": {"notes": ["With 1% less and more volume (steps of 0.01 in ln V), and the shape and atoms relaxed, in the same magnetic order, the pressure changes by +0.86 and −0.84 GPa, which is a bulk modulus of 85.0 GPa. Each 1% of volume changes a by 0.24% and c by 0.53%.", "The r²SCAN gap changes by +3 meV when squeezed and by −3 meV when stretched, so dE/d ln V is −0.27 eV and dE/dP is 3.2 meV per GPa.", "The least direct gap changes by +16 meV when squeezed and by −16 meV when stretched, so its dE/d ln V is −1.59 eV and its dE/dP is 18.7 meV per GPa.", "The integral of the spin density's size, which is 0.11 μB per atom, changes by −0.17% when squeezed and by +0.16% when stretched, so d ln m/d ln V is 0.17.", "A slope of under 1 eV in the volume is within the method's error, so even its sign is unsure.", "The remaining notes are on the crystal's structure and ground state.", "Without a U, the gap in r²SCAN of a compound with moments on an open d shell can be several times too narrow."]}, "run_times": {"this_property": ["r²SCAN relaxation in a fixed cell, 5 runs (24 atoms, 100 k-points, spin-polarised): from 11 s (1 step) to 26 s (4 steps) on 16 vCPUs (AMD EPYC), summing to 95 s.", "r²SCAN single point with band energies, 3 runs (24 atoms, 100 k-points, bands at 17 k-points, spin-polarised): 15 to 21 s each on 16 vCPUs (AMD EPYC), summing to 55 s.", "Together these used 40 vCPU-minutes."]}}